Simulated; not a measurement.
{"formula": "Rb2Cu2GeCl6", "space_group": "C2/m", "property": "orbital make-up of the electronic states", "method": {"name": "r²SCAN+rVV10, with Löwdin's projections of the states", "program": "our DFT code", "known_error": "In our tests on 61 crystals, our DFT code and VASP agreed within 0.05 eV on a centre and 1 point on a share nine times in ten, but another choice of orbitals often changes a share by 10 to 60% of itself, and typically moves a centre by 0.1 eV, or by 0.3 for an early metal's d and 0.7 for a metal's p."}, "notes": ["Our DFT code projects the states on free atoms' orbitals, made orthogonal by Löwdin's method, and our own script averages over energy, so counts and shares are approximate.", "A shell's centre is the mean energy of the middle 80% of its filled states, over all its element's atoms, and its marks are the means around their 10% and 90% points. Its count includes its share of the bonds, so a formally empty shell has one too.", "Energies are from the valence-band top, and states are counted down to −12 eV, or −17 for Rb 4p, Ge 4s, Ge 4p and Cl 3p. A shell may have gaps between its marks, so its centre is a mean and needn't be a level. Weight in a distant band can pull a mark far out, and the centre too.", "The shares of the highest filled and the lowest empty state are means over any states that are degenerate with them. Those within 0.3 eV can differ, since a flatter band nearby can outweigh that state.", "These states are calculated without spin–orbit coupling, which would split Rb 4p.", "The remaining notes are on the crystal's structure and ground state.", "r²SCAN binds monovalent Cu in halides too weakly against divalent Cu and the metal, by 0.3 to 0.5 eV for each Cu atom in our tests against measurement. So it makes the real CuCl, CuBr and CuI unstable, and halides with less Cu too stable.", "r²SCAN+rVV10 puts Cu's and Ag's filled d levels too high, so such a compound's gap is typically 1 to 2 eV too narrow, and can close."], "caution": "Some of these results are doubtful; see the notes after them.", "structure": {"cell": {"a": 12.587, "b": 7.277, "c": 7.361, "beta": 120.84}, "sites": [["Rb", "4i", 0.2328, 0, 0.7129], ["Cu", "4i", 0.446, 0, 0.2969], ["Ge", "2a", 0, 0, 0], ["Cl", "4i", 0.2433, 0, 0.1708], ["Cl", "8j", 0.0416, 0.2449, 0.295]], "relaxed_in": "r²SCAN+rVV10", "starting_structure": "a calculated one from the Alexandria database"}, "values": {"filled_shells": {"Rb 4p": {"electrons_per_atom": 6.0, "centre_eV": -10.76, "lower_mark_eV": -10.8, "upper_mark_eV": -10.7}, "Cu 3d": {"electrons_per_atom": 9.8, "centre_eV": -1.1, "lower_mark_eV": -3.3, "upper_mark_eV": -0.3}, "Ge 4s": {"electrons_per_atom": 1.9, "centre_eV": -6.72, "lower_mark_eV": -10.1, "upper_mark_eV": -1.5}, "Ge 4p": {"electrons_per_atom": 1.5, "centre_eV": null, "lower_mark_eV": null, "upper_mark_eV": -1.7}, "Cl 3p": {"electrons_per_atom": 5.6, "centre_eV": -3.73, "lower_mark_eV": -5.3, "upper_mark_eV": -1.9}}, "shares_within_0.3_eV_of_the_valence_band_top_percent": {"Cu 3d": 65, "Cl 3p": 28, "Ge 4s": 4, "the rest": 3}, "shares_within_0.3_eV_of_the_conduction_band_bottom_percent": {"Ge 4p": 40, "Cl 3p": 7, "Cu 3d": 4, "the rest": 48}, "shares_of_the_highest_filled_state_percent": {"Cu 3d": 56, "Cl 3p": 34, "Ge 4s": 8, "the rest": 2}, "shares_of_the_lowest_empty_state_percent": {"Ge 4p": 40, "Cu 3d": 5, "Cl 3p": 4, "the rest": 51}}, "ground_state": {"method": "r²SCAN+rVV10", "program": "our DFT code", "energy_above_hull_meV_per_atom": 88, "magnetic_order": "none"}, "notes_on_the_results": {"notes": ["Part of Ge 4p lies far down, among the s bands, which pull its lower mark down to −15.9 eV, and can pull its centre too, which comes out at −6.32 eV, so neither is given as a value.", "The highest energy at which Rb 4p holds most of the states is −10.68 eV, and the next band begins 1.85 eV above that.", "The rest of the states lies in shells that aren't named, such as most elements' outer s, or in no orbital, as between the atoms. At the conduction-band bottom it is so large that the named shells are a poor description. Most metals' empty p shells aren't projected on, so their neighbours' counts and shares take in part of that weight."]}, "run_times": {"this_property": ["Our DFT code, r²SCAN+rVV10 single point with density of states (11 atoms, 4×4×4 k-mesh, 9×9×9 k-mesh for the density of states): 43 s on 16 vCPUs (Intel Xeon)."]}}